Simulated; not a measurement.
{"formula": "NaYGeO4", "space_group": "Pnma", "property": "elastic stiffness", "method": {"name": "r²SCAN, from the stresses under strains of about 1% with the atoms relaxed, at 0 K", "program": "dft", "known_error": "In our tests of r²SCAN on semiconductors and insulators without moments, the bulk modulus was typically 6% from the measured one (167 crystals), and the shear modulus 4%, mostly too high (57)."}, "notes": ["The constants are the independent ones, in Voigt's notation, with x along a and y in the plane of a and b.", "The first three moduli are a polycrystal's, as Hill's means of Reuss's and Voigt's bounds, and they give the sound speeds and the Debye temperature. The hydrostatic bulk modulus is a single crystal's, in the limit of zero pressure. The minimum conductivity is Cahill's estimate of what vibrations alone would carry in the same solid fully disordered, at high temperature, and isn't the crystal's.", "An elastically stable crystal can still have unstable vibrations.", "The remaining notes are on the crystal's structure and ground state.", "The gap in r²SCAN is typically 20 to 30% too narrow, by our tests."], "values": {"bulk_modulus_GPa": 95.9, "shear_modulus_GPa": 48.7, "young_modulus_GPa": 125, "poisson_ratio": 0.28, "elastically_stable": true, "elastic_constants_GPa": {"C11": 166, "C12": 63.5, "C13": 69.5, "C22": 154, "C23": 57.9, "C33": 164, "C44": 44.6, "C55": 52.1, "C66": 49.8}, "density_g_per_cm3": 4.27, "hydrostatic_bulk_modulus_GPa": 95.8, "bulk_modulus_bounds_GPa": [95.8, 96.1], "shear_modulus_bounds_GPa": [48.6, 48.8], "universal_anisotropy_index": 0.02, "bulk_over_shear_modulus": 1.97, "young_moduli_along_x_y_z_GPa": [125, 122, 127], "linear_compressibilities_along_x_y_z_per_TPa": [3.1, 3.95, 3.39], "longitudinal_sound_speed_km_per_s": 6.14, "transverse_sound_speed_km_per_s": 3.38, "mean_sound_speed_km_per_s": 3.77, "debye_temperature_K": 467, "minimum_lattice_thermal_conductivity_W_per_m_K": 1.2}, "measured": ["Measured on NaYGeO4 (γ-Ca2SiO4 type, Pna21): density 4.15 g/cm³ (single crystal, X-ray density, X-ray diffraction)."], "structure": {"cell": {"a": 11.407, "b": 6.445, "c": 5.262}, "sites": [["Na", "4a", 0, 0, 0], ["Y", "4c", 0.2226, 0.25, 0.4979], ["Ge", "4c", 0.4037, 0.25, 0.0569], ["O", "4c", 0.0461, 0.25, 0.3226], ["O", "4c", 0.3906, 0.25, 0.7297], ["O", "8d", 0.1726, 0.5423, 0.7098]], "relaxed_in": "r²SCAN", "starting_structure": "a calculated one from the Materials Project"}, "ground_state": {"method": "r²SCAN", "program": "dft", "energy_above_hull_meV_per_atom": 0, "magnetic_order": "none"}, "run_times": {"this_property": ["r²SCAN relaxation in a fixed cell for the elastic constants, 7 runs (28 atoms, 48 k-points): from 12 s (1 step) to 28 s (6 steps) on 16 vCPUs (AMD EPYC), summing to 2.5 min."]}}